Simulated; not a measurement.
{"formula": "K3Pm2DyTe6", "space_group": "C2/m", "property": "refractive index and optical absorption", "method": {"name": "r²SCAN+rVV10 by independent particles, moved to HSE06's gap, without excitons, local fields, phonons or spin–orbit coupling", "program": "our DFT code", "known_error": "We have no test with 4f electrons held in the core, and in our tests on 54 other crystals with direct gaps over 1.2 eV, it missed the refractive index measured below the gap by 3% on average."}, "notes": ["If p, d or f levels of Te form a band edge, spin–orbit coupling mixes them, which can brighten a weak or forbidden transition, though not one that parity forbids, and can shrink the spread between polarisations. The 4f electrons of Pm and Dy are held in the core, so every transition from or to them is missing, and the real crystal can absorb light below these onsets.", "The onsets share the error of HSE06's gap. In our tests on six semiconductors with 4f electrons in the core, HSE06's gap was narrower than the measured one, mostly an edge of absorption, by 0.35 eV on average and by up to 0.6.", "Coordinates of k are in the reciprocal axes of the conventional cell.", "The remaining notes are on the crystal's structure and ground state.", "Pm and Dy are calculated as trivalent, with their 4f electrons held in the core, so those moments and levels are left out. Their PAW files are pslibrary's, regenerated with an added f projector that was set by agreement with VASP.", "The gap in r²SCAN+rVV10 is typically 20 to 30% too narrow, by our tests.", "With spin–orbit coupling a gap in r²SCAN+rVV10 is usually too narrow, so it needn't be nearer the real one than the gap without.", "The ground state's values with spin–orbit coupling are our DFT code's without it, plus the changes that VASP finds in r²SCAN, since our DFT code can't add it with our PAW files that hold 4f electrons in the core."], "caution": "Some of these results are doubtful; see the notes after them.", "structure": {"cell": {"a": 7.83, "b": 13.563, "c": 8.517, "beta": 107.85}, "sites": [["K", "2a", 0, 0, 0], ["K", "4g", 0, 0.3313, 0], ["Pm", "4h", 0, 0.1664, 0.5], ["Dy", "2d", 0, 0.5, 0.5], ["Te", "4i", 0.2448, 0, 0.7156], ["Te", "8j", 0.2352, 0.3363, 0.7148]], "relaxed_in": "r²SCAN+rVV10", "starting_structure": "a calculated one from the Alexandria database"}, "values": {"refractive_index_at_long_wavelengths": 2.51, "electronic_permittivity": 6.29, "refractive_index_at_589_nm": 2.83, "refractive_index_at_589_nm_by_polarisation": {"perpendicular to the ab plane": 2.6, "along b": 2.94, "along a": 2.94}, "birefringence_at_long_wavelengths": 0.183, "birefringence_at_589_nm": 0.339, "abbe_number": null, "onset_of_direct_absorption_at_1_per_μm_eV": 2.74, "onset_above_band_gap_eV": 0.87, "onset_of_direct_absorption_at_10_per_μm_eV": 2.84, "direct_absorption_at_589_nm_per_μm": 0, "efficiency_of_an_ideal_solar_cell_0.5_μm_thick_by_direct_absorption_percent": 5.3}, "ground_state": {"method": "r²SCAN+rVV10", "program": "our DFT code", "energy_above_hull_meV_per_atom": 1, "magnetic_order_without_4f_moments": "none"}, "notes_on_the_results": {"notes": ["Every transition is moved up by 0.40 eV, which makes the least direct gap 2.50 eV, as in HSE06. The band gap in HSE06 is 1.87 eV, and without phonons nothing is absorbed between the two.", "The transition across r²SCAN+rVV10's least direct gap, at a point near k = (0, 0.84, 0), is forbidden or nearly so: its Kane energy 2|p|²/m is under 0.01 eV. The first transition at that point whose mean Kane energy is 1 eV or more lies 0.43 eV higher.", "Some polarisation reaches 1 per μm at 2.73 eV, and at 2.85 eV all of them do, a spread of 0.11 eV. The first polarisation lies along a and the last perpendicular to the ab plane, 88° apart.", "Up to 9 eV, the mean ε₂, smoothed by 0.1 eV, has peaks of 12 at 3.1 eV and 9.4 at 5.3 eV.", "The mean index rises by 0.4361 from 656 to 486 nm, for an Abbe number of 4.2, which doesn't count, since the crystal absorbs at or near those wavelengths.", "Sunlight (AM1.5G) offers 17.6 mA/cm² above the band gap of 1.87 eV, of which a film 500 nm thick on a mirror, with no reflection at its front, absorbs 3.7 by direct transitions. With only the radiative loss of a perfect absorber with that gap, a film's efficiency would be 5.3%. With so indirect a gap a real film also absorbs with a phonon's help, as silicon does, and could be far more efficient.", "Spin–orbit coupling, which is left out, narrows the least direct gap by an estimated 0.12 eV, and may move the onsets by as much.", "The remaining notes are on the crystal's structure and ground state.", "The ground state's band edges weren't searched for again with spin–orbit coupling, so its gap with that may be too wide."]}, "run_times": {"this_property": ["Our DFT code, HSE06 single point with band energies (12 atoms, 3×3×3 k-mesh, bands at 8 k-points): 5.4 min on 16 vCPUs (Intel Xeon).", "Our DFT code, r²SCAN+rVV10 single point with independent-particle optics (12 atoms, 36 k-points, 167 bands, k·p interpolation between the k-points): 4.4 min on 4 vCPUs (Intel Xeon).", "Our DFT code, r²SCAN+rVV10 single point with independent-particle optics (12 atoms, 36 k-points, 1 k-point for the optics, 40 empty bands): 34 s on 4 vCPUs (Intel Xeon).", "Together these used 1.8 vCPU-hours."]}}